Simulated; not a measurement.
{"formula": "NaCaVF6", "space_group": "P4_2nm", "property": "magnetic ground state among collinear orders", "method": {"name": "r²SCAN+U (U = 1 eV on V)", "program": "dft", "known_error": "On oxides and halides with a U in our tests, it told rightly whether a magnet has a net moment or is an antiferromagnet in 158 of 184, missed measured ordered moments by 0.3 μB on average, and gave an order to 10 of 11 that really have none."}, "notes": ["The moments are spins alone, and a site's is that within a sphere whose radius is about 0.4 of its atom's shortest bond.", "In our tests on five chlorides and bromides, the gap in r²SCAN with a U was up to 1.5 eV too narrow. We have tested no fluoride, whose gap may be several eV too narrow."], "caution": "Some of these results are doubtful; see the notes after them.", "values": {"magnetic_order": "ferromagnetic", "kind_of_order_is_decided_in_this_method": false, "net_moment_μB_per_formula_unit": 2.0, "magnetisation_T": 0.19, "site_moments_μB": {"V": 1.54}, "list_of_orders": [{"order": "spins opposed in all of the V–V pairs at 4.98 Å and half at 6.12 Å", "energy_meV_per_magnetic_atom": -0.1}, {"order": "parallel spins", "energy_meV_per_magnetic_atom": 0}, {"order": "spins opposed in half of the V–V pairs at 4.98 Å and half at 6.12 Å", "energy_meV_per_magnetic_atom": 0.0}, {"order": "spins opposed in none of the V–V pairs at 4.98 Å and half at 6.12 Å", "energy_meV_per_magnetic_atom": 0.0}]}, "structure": {"cell": {"a": 4.98, "c": 10.005}, "sites": [["Na", "2a", 0, 0, 0], ["Ca", "2a", 0, 0, 0.3325], ["V", "2a", 0, 0, 0.6666], ["F", "4c", 0.1838, 0.1838, 0.5194], ["F", "4c", 0.1857, 0.1857, 0.8125], ["F", "4c", 0.2253, 0.2253, 0.1691]], "relaxed_in": "r²SCAN+U (U = 1 eV on V)", "starting_structure": "a calculated one from the Alexandria database"}, "ground_state": {"method": "r²SCAN+U", "program": "dft", "energy_above_hull_meV_per_atom": 21}, "notes_on_the_results": {"notes": ["By their coarse meshes of k-points, the list's energies can be several meV off.", "The lowest orders that were compared lie within 1 meV per magnetic atom of each other, so in this method the crystal would order only below about 10 K, if at all, unless other pairs of spins couple more strongly.", "The magnetic order is undecided, since the lowest states are too close to rank with confidence. One of them has opposed spins and no net moment, and the values are for another.", "This is the lowest state found from eight collinear starts. The list's distances and energies, per V, are from rougher runs with fewer k-points, on the structure relaxed from parallel spins. The differences below zero are too small for those runs to tell, and weren't followed up. In the rougher runs, an opposed order at +0.1 meV per V has a gap in r²SCAN+U that is 0.07 eV wider than parallel spins'. The list leaves out further states, from 0.0 up.", "The electrons with a U may settle in several states, and this is the lowest that a search found in this cell."]}}